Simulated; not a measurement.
{"formula": "C8H8Cl2O6", "space_group": "P2_1/c", "property": "refractive index and optical absorption", "method": {"name": "r²SCAN+rVV10 by independent particles, moved to HSE06's gap, without excitons, local fields, phonons or spin–orbit coupling", "program": "dft", "known_error": "In our tests on three crystals of molecules or rare-gas atoms the refractive index was 6 to 9% too high, partly because their relaxed cells are denser than the measured ones."}, "notes": ["Local fields, which are strong in a molecule or a molecular ion, would lower the index most along its bonds, and can halve the birefringence, though they hardly changed a carbonate's.", "The onsets rest on HSE06's gap, which is too narrow in such crystals, and leave out excitons, which lower a real edge and so take back much of that error, or reverse it. In our two tests, that gap lay 0.3 and 0.4 eV above the measured edge of absorption.", "Coordinates of k are in the reciprocal axes of the conventional cell.", "The remaining notes are on the crystal's structure and ground state.", "In a crystal of molecules, the gap in r²SCAN+rVV10 was typically 35 to 45% narrower than by G₀W₀ in our tests."], "structure": {"cell": {"a": 10.479, "b": 7.113, "c": 6.621, "beta": 92.67}, "sites": [["C", "4e", 0.0421, 0.1814, 0.4722], ["C", "4e", 0.0855, 0.6491, 0.994], ["C", "4e", 0.1297, 0.0342, 0.4658], ["C", "4e", 0.2659, 0.0814, 0.435], ["H", "4e", 0.0754, 0.1762, 0.9527], ["H", "4e", 0.3787, 0.2318, 0.8289], ["H", "4e", 0.4255, 0.7186, 0.145], ["H", "4e", 0.4585, 0.6216, 0.8016], ["O", "4e", 0.2813, 0.2395, 0.3391], ["O", "4e", 0.3552, 0.5184, 0.9965], ["O", "4e", 0.4864, 0.6822, 0.6796], ["Cl", "4e", 0.1837, 0.6561, 0.4819]], "relaxed_in": "r²SCAN+rVV10", "starting_structure": "a measured one from the Crystallography Open Database"}, "values": {"refractive_index_at_long_wavelengths": 1.77, "electronic_permittivity": 3.14, "refractive_index_at_589_nm": 1.82, "refractive_index_at_589_nm_by_polarisation": {"nearly perpendicular to the ab plane": 1.55, "along b": 1.92, "at 6° from a": 1.96}, "birefringence_at_long_wavelengths": 0.356, "birefringence_at_589_nm": 0.409, "abbe_number": 19, "onset_of_direct_absorption_at_1_per_μm_eV": 3.82, "onset_above_band_gap_eV": 0.0, "onset_of_direct_absorption_at_10_per_μm_eV": 4.0, "direct_absorption_at_589_nm_per_μm": 0, "efficiency_of_an_ideal_solar_cell_0.5_μm_thick_by_direct_absorption_percent": 0.2}, "ground_state": {"method": "r²SCAN+rVV10", "program": "dft", "energy_above_hull_meV_per_atom": 159, "magnetic_order": "none"}, "notes_on_the_results": {"notes": ["Every transition is moved up by 0.76 eV, which makes the least direct gap 3.81 eV, as in HSE06. That is also its band gap.", "The transition across r²SCAN+rVV10's least direct gap, at the zone-boundary point k = (0.5, 0, 0), is weak: its Kane energy 2|p|²/m is 0.22 eV, as a mean over polarisations. The first transition at that point whose mean Kane energy is 1 eV or more lies 1.39 eV higher.", "Some polarisation reaches 1 per μm at 3.81 eV, and at 4.08 eV all of them do, a spread of 0.27 eV. The first polarisation lies at 27° from a and the last at 35° from c, 85° apart.", "Up to 11 eV, the mean ε₂, smoothed by 0.1 eV, has 7 peaks, of which the lowest in energy and the most prominent are 2.9 at 4.1 eV, 5.1 at 5.1 eV, 2.5 at 7.7 eV and 2.8 at 10.5 eV.", "The remaining notes are on the crystal's structure and ground state.", "Its volume ends 7% smaller than in the measured structure from which it began. The calculation leaves out thermal and zero-point expansion."]}, "run_times": {"this_property": ["HSE06 single point with band energies (48 atoms, 12 k-points, bands at 6 k-points): 25 s on 16 vCPUs (AMD EPYC).", "r²SCAN+rVV10 single point with independent-particle optics (48 atoms, 36 k-points, 18-point k-mesh for the optics, 208 bands, k·p interpolation between the k-points): 23 s on 16 vCPUs (AMD EPYC).", "r²SCAN+rVV10 single point with independent-particle optics (48 atoms, 36 k-points, 1 k-point for the optics, 68 empty bands): 17 s on 16 vCPUs (AMD EPYC).", "Together these used 17 vCPU-minutes."]}}